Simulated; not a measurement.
{"formula": "MnPd", "space_group": "P4/mmm", "property": "magnetic ground state among collinear orders", "method": {"name": "r²SCAN", "program": "dft", "known_error": "On metals of V to Ni other than oxides and halides in our tests, it told rightly whether a magnet has a net moment or is an antiferromagnet in 82 of 96, made strong magnets' net moments 14% too large on average, and gave moments to 13 of 22 that have no magnetic order."}, "notes": ["The moments are spins alone, and a site's is that within a sphere whose radius is about 0.4 of its atom's shortest bond.", "r²SCAN can give a metal moments that are too large, or that the real one lacks, and can choose the wrong order.", "r²SCAN's large moments on Mn made several metals' volumes over 5% too large in our tests."], "caution": "Some of these results are doubtful; see the notes after them.", "structure": {"cell": {"a": 2.847, "c": 3.626}, "sites": [["Mn", "1a", 0, 0, 0], ["Pd", "1d", 0.5, 0.5, 0.5]], "relaxed_in": "r²SCAN", "starting_structure": "a measured one from the Crystallography Open Database"}, "values": {"magnetic_order": "antiferromagnetic", "kind_of_order_is_decided_in_this_method": true, "net_moment_μB_per_formula_unit": 0.0, "site_moments_μB": {"Mn": [4.12, -4.12]}, "list_of_orders": [{"order": "the ground state's order (spins opposed in all of the Mn–Mn pairs at 2.85 Å and none at 3.63 Å)", "energy_meV_per_magnetic_atom": -224}, {"order": "spins opposed in all of the Mn–Mn pairs at 2.85 Å and all at 3.63 Å", "energy_meV_per_magnetic_atom": -124}, {"order": "parallel spins", "energy_meV_per_magnetic_atom": 0}, {"order": "spins opposed in none of the Mn–Mn pairs at 2.85 Å and all at 3.63 Å", "energy_meV_per_magnetic_atom": 29}]}, "measured": ["The measured magnetic order is antiferromagnetic (quoted by Yadav et al., arXiv:2412.04207, 2024).", "A real order can be non-collinear, or repeat over a longer distance than any of the few arrangements that are calculated."], "ground_state": {"method": "r²SCAN", "program": "dft", "energy_above_hull_meV_per_atom": 0}, "notes_on_the_results": {"notes": ["By their coarse meshes of k-points, the list's energies can be several meV off.", "Spins are opposed in all of the Mn–Mn pairs at 2.85 Å and in none at 3.63 Å. The spins form alternating (110) layers, 2.0 Å apart.", "This is the lowest state found from 13 collinear starts. The list's distances and energies, per Mn, are from rougher runs with fewer k-points, on one structure close to the final one. With the two compared states relaxed and with the full k-points, this state lies 162 meV per Mn below parallel spins. The list leaves out further states, from +30 up."]}}